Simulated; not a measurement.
{"material": "amorphous Si₅₀Ba₃₉La₁₁ oxide", "family": "silicate glasses and oxynitrides", "design": {"base": "Si", "second": "Ba", "second_percent": 39, "third": "La", "third_percent": 11, "fourth": null, "fourth_percent": 0, "nitrogen": 0}, "nominal_atomic_percent": {"Ba": 15.26, "La": 4.31, "O": 60.86, "Si": 19.57}, "method": "One cell of this glass, which learned potentials quenched from the melt and DFT then relaxed. One cell's values scatter about the glass's. Springs kept the hot anions from pairing. So fast a quench leaves more disorder than a real glass has, and the composition may really crystallise or unmix. VASP then calculated the cells in r²SCAN+rVV10 at one k-point, without spin. A cell counts as relaxed if no force is over 0.15 eV/Å. A learned potential proposes how the ions follow a strain or a field, and directions in which it slides are pinned. That can leave one cell's modulus a fifth too high. The moduli are Voigt's averages, an upper bound. Neighbours are counted within 1.32 times the cation's usual distance to its three nearest anions, and their means are over the cations. The mean bond length averages each kind of bond's median. The formation energy is from the elements' crystals and molecules, whose runs had their own cutoff and k-meshes, with no correction. The electrons' responses are plain r²SCAN's. The spectrum is of independent electrons on a finer mesh, with the empty bands raised by HSE06's shift. Tauc's line is fitted where α is 30,000 to 200,000 per cm, and no gap is given where it ends well below the cells' lowest transitions. The index is at 633 nm, from ε∞ in a finite field, with that spectrum's dispersion.", "check_against_measurements": {"summary": "Against measurements on dense films and bulk glasses of oxides and oxynitrides, this method's mean error, and its root-mean-square error in a change, were: density 1% low and 5% (45 cases); Young's modulus 18% low and 21% (29 cases); index 1% high and 3% (34 cases); dielectric constant κ 3% low and 37% (76 cases); Tauc gap 13% low and 23% (31 cases, and 1 with no value). Over amorphous materials of all sorts, they were 1% high and 2% for 50 bond lengths, and 1% high and 13% for 53 coordination numbers. No formation energy or thermal conductivity was compared.", "properties": {"density": {"bar": "met", "least_change_taken_as_resolved": "12%"}, "Young's modulus": {"bar": "missed, with an error in a change of 21% (23% among films), against a bar of 11% and 64% for predicting no change", "least_change_taken_as_resolved": "26%"}, "refractive index": {"bar": "missed, with an error in a change of 4.1% among films, against a bar of 3.5% and 19% for predicting no change", "least_change_taken_as_resolved": "7%"}, "dielectric constant κ": {"bar": "missed, with an error in a change of 37% (45% among films), against a bar of 15% and 90% for predicting no change", "least_change_taken_as_resolved": "45%"}, "Tauc gap": {"bar": "missed, with an error in a change of 23%, against a bar of 9% and 39% for predicting no change", "least_change_taken_as_resolved": "26%"}, "mean bond length": {"bar": "missed, with an error in a change of 2.7% among films, against a bar of 2% and 22% for predicting no change", "least_change_taken_as_resolved": "4%"}, "mean coordination number": {"bar": "missed, with an error in a change of 13% (15% among films), against a bar of 10% and 69% for predicting no change", "least_change_taken_as_resolved": "17%"}}}, "atoms_in_the_cell": {"Ba": 15, "La": 6, "O": 62, "Si": 19}, "density_g_per_cm3": 4.325, "youngs_modulus_gpa": 50.076, "mean_coordination": 5.775, "mean_bond_length_angstrom": 2.344, "formation_energy_ev_per_atom": -3.27, "bulk_modulus_gpa": 51.332, "shear_modulus_gpa": 18.721, "failures": [], "structure_from_the_learned_potential": {"cubic_cell_side_angstrom": 11.982, "positions_angstrom": {"Ba": [[11.797, 8.353, 4.488], [3.081, 8.232, 6.622], [6.498, 0.15, 11.468], [6.077, 6.914, 2.813], [1.671, 7.142, 0.915], [2.215, 11.723, 10.873], [10.828, 0.394, 3.378], [8.95, 5.657, 0.573], [0.289, 8.596, 8.864], [5.018, 3.836, 11.833], [8.449, 5.486, 5.533], [3.459, 9.813, 2.453], [6.842, 9.803, 6.113], [11.342, 1.869, 8.177], [4.574, 0.611, 8.031]], "La": [[9.565, 9.754, 0.512], [1.582, 2.793, 5.379], [6.89, 7.3, 8.975], [0.546, 4.193, 11.274], [4.667, 4.738, 7.108], [7.278, 1.645, 5.337]], "O": [[2.751, 0.048, 6.061], [5.174, 9.17, 8.094], [9.144, 11.716, 9.049], [6.996, 0.002, 7.503], [0.499, 2.642, 3.189], [10.413, 4.249, 10.33], [4.433, 2.477, 2.394], [5.187, 8.361, 10.508], [3.919, 3.137, 4.983], [8.241, 11.567, 1.481], [10.306, 9.617, 10.128], [4.112, 5.024, 3.076], [11.406, 11.215, 0.978], [9.767, 9.672, 3.38], [8.229, 11.849, 4.225], [6.103, 0.41, 2.781], [7.044, 9.839, 3.124], [2.623, 7.314, 3.401], [4.633, 10.938, 10.076], [3.574, 0.282, 3.557], [3.597, 6.339, 8.536], [4.419, 7.948, 1.088], [11.566, 8.583, 1.323], [3.339, 5.816, 5.463], [1.203, 11.876, 8.232], [3.752, 6.301, 11.223], [1.229, 2.354, 9.969], [11.666, 4.778, 1.53], [3.847, 1.932, 10.172], [6.273, 6.393, 11.949], [8.571, 2.678, 3.62], [8.025, 5.209, 2.926], [8.332, 9.16, 8.289], [6.234, 3.63, 3.862], [8.86, 6.353, 9.926], [0.912, 10.017, 6.323], [0.308, 0.754, 5.878], [1.556, 4.883, 3.616], [1.726, 9.807, 0.529], [0.88, 10.263, 3.004], [10.755, 5.794, 8.139], [4.213, 0.217, 0.967], [7.865, 10.131, 10.753], [5.3, 0.366, 5.531], [6.35, 6.355, 7.028], [9.051, 1.52, 7.044], [0.799, 6.921, 6.915], [1.963, 3.832, 1.13], [4.177, 10.036, 4.969], [8.004, 7.888, 4.513], [1.329, 6.356, 10.293], [8.666, 4.237, 8.314], [2.803, 9.165, 9.375], [2.93, 2.86, 7.816], [6.567, 3.177, 7.111], [0.306, 4.149, 6.724], [10.814, 6.035, 5.481], [2.831, 4.32, 10.052], [6.204, 4.297, 9.443], [7.591, 1.931, 9.236], [7.19, 3.362, 1.26], [8.398, 8.005, 1.832]], "Si": [[7.46, 11.43, 2.876], [11.732, 5.702, 6.76], [8.433, 8.804, 3.26], [7.603, 3.652, 2.783], [8.895, 10.092, 9.488], [1.211, 11.568, 6.644], [4.569, 0.846, 2.372], [8.214, 0.756, 8.182], [4.975, 7.306, 11.731], [7.24, 3.441, 8.577], [0.871, 3.974, 2.342], [0.409, 10.015, 1.475], [3.972, 11.622, 5.034], [4.385, 9.45, 9.489], [2.848, 5.971, 9.878], [2.709, 2.787, 9.416], [9.696, 5.183, 9.214], [4.624, 3.543, 3.618], [2.87, 5.829, 3.934]]}}, "structure_relaxed_by_dft": {"cubic_cell_side_angstrom": 11.926, "positions_angstrom": {"Ba": [[11.746, 8.309, 4.454], [3.07, 8.207, 6.584], [6.459, 0.223, 11.445], [6.054, 6.904, 2.834], [1.679, 7.096, 0.924], [2.203, 11.671, 10.846], [10.762, 0.384, 3.348], [8.91, 5.617, 0.562], [0.307, 8.623, 8.82], [4.91, 3.827, 11.832], [8.474, 5.447, 5.505], [3.463, 9.778, 2.426], [6.826, 9.762, 6.066], [11.301, 1.842, 8.187], [4.594, 0.613, 8.014]], "La": [[9.517, 9.731, 0.502], [1.565, 2.772, 5.347], [6.848, 7.262, 8.905], [0.522, 4.185, 11.191], [4.605, 4.706, 7.089], [7.255, 1.644, 5.332]], "O": [[2.764, 11.903, 6.09], [5.169, 9.158, 8.052], [9.157, 11.678, 8.997], [6.995, 11.921, 7.473], [0.543, 2.607, 3.153], [10.388, 4.174, 10.151], [4.392, 2.477, 2.391], [5.188, 8.32, 10.462], [3.9, 3.117, 4.985], [8.216, 11.543, 1.489], [10.255, 9.567, 10.108], [4.099, 5.015, 3.087], [11.377, 11.17, 0.938], [9.737, 9.669, 3.322], [8.148, 11.763, 4.24], [6.037, 0.381, 2.746], [7.01, 9.765, 3.079], [2.64, 7.321, 3.411], [4.637, 10.906, 10.064], [3.525, 0.292, 3.571], [3.592, 6.349, 8.496], [4.417, 7.909, 1.099], [11.51, 8.535, 1.308], [3.261, 5.769, 5.467], [1.179, 11.776, 8.239], [3.729, 6.283, 11.175], [1.243, 2.317, 9.963], [11.58, 4.706, 1.492], [3.866, 1.937, 10.147], [6.257, 6.339, 11.917], [8.561, 2.645, 3.597], [7.987, 5.179, 2.907], [8.31, 9.121, 8.238], [6.216, 3.603, 3.858], [8.812, 6.311, 9.879], [0.879, 9.949, 6.303], [0.328, 0.752, 5.881], [1.525, 4.904, 3.561], [1.738, 9.726, 0.512], [0.893, 10.223, 2.98], [10.596, 5.783, 7.978], [4.125, 0.226, 0.96], [7.812, 10.138, 10.692], [5.29, 0.356, 5.514], [6.305, 6.317, 6.956], [9.012, 1.574, 7.031], [0.792, 6.905, 6.912], [1.99, 3.871, 1.105], [4.198, 9.964, 4.914], [8.039, 7.847, 4.499], [1.306, 6.352, 10.244], [8.534, 4.228, 8.247], [2.807, 9.143, 9.34], [2.906, 2.81, 7.78], [6.43, 3.09, 7.126], [0.324, 4.126, 6.725], [10.85, 5.979, 5.347], [2.806, 4.314, 9.973], [6.105, 4.291, 9.423], [7.539, 1.919, 9.235], [7.14, 3.305, 1.251], [8.39, 7.955, 1.804]], "Si": [[7.406, 11.368, 2.865], [11.692, 5.678, 6.693], [8.428, 8.758, 3.228], [7.577, 3.615, 2.765], [8.857, 10.06, 9.441], [1.205, 11.491, 6.643], [4.504, 0.846, 2.366], [8.193, 0.771, 8.162], [4.971, 7.264, 11.685], [7.136, 3.414, 8.567], [0.872, 3.954, 2.308], [0.42, 9.961, 1.452], [3.965, 11.548, 5.025], [4.389, 9.425, 9.458], [2.825, 5.968, 9.827], [2.709, 2.767, 9.385], [9.616, 5.149, 9.108], [4.606, 3.53, 3.622], [2.844, 5.821, 3.926]]}}, "run_times": ["melt and quench on the learned potential PET-MAD-S 1.6 (with VASP's single points, to correct its pressure), 6 runs (97 to 102 atoms): 2,883 to 3,475 s each on 4 vCPUs (Intel Xeon).", "r²SCAN+rVV10 relaxation in VASP, 6 runs (97 to 102 atoms): 587 to 2,391 s each on 16 vCPUs (AMD EPYC, Intel Xeon).", "r²SCAN response to a field in VASP, 4 runs (97 to 100 atoms): 1,187 to 1,472 s each on 16 vCPUs (AMD EPYC, Intel Xeon).", "r²SCAN+rVV10 force constants in VASP, 4 runs (97 to 100 atoms): 549 to 1,404 s each on 16 vCPUs (AMD EPYC, Intel Xeon).", "r²SCAN+rVV10 elastic constants in VASP, 5 runs (97 to 102 atoms): 1,014 to 1,739 s each on 16 vCPUs (AMD EPYC, Intel Xeon).", "HSE06 levels in VASP, 4 runs (97 to 100 atoms): 172 to 340 s each on 16 vCPUs (AMD EPYC, Intel Xeon).", "r²SCAN optical spectrum in VASP, 4 runs (97 to 100 atoms): 621 to 1,040 s each on 16 vCPUs (AMD EPYC).", "r²SCAN+rVV10 elastic constants in VASP, with no result: 1,063 s on 16 vCPUs (AMD EPYC)."]}